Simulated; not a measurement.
{"formula": "Fe4Au", "space_group": "I4/m", "property": "Mössbauer parameters", "of": {"nucleus": "197Au"}, "method": {"name": "r²SCAN", "program": "dft", "known_error": "Those of linear gold(I) were 11 to 38% too small, and those of square-planar gold(III) up to 1.9 mm/s off, most of all where the measured one is near zero. These runs use the DFT code's usual PAW data, as the ground state did."}, "notes": ["The hyperfine field rests on the calculated magnetic order, leaves out its orbital and dipolar parts, which can be as large, and isn't given as a value. It has hardly been tested at this nucleus, and may be several times off.", "Spin–orbit coupling is left out, which can move the gradients at and beside Au. In our tests it moved some heavy elements' by next to nothing, and Bi's in Bi₂Se₃ by over half.", "The gradients are those of the magnetic state, whose order, uneven filling of the orbitals or slight distortion can give a site a gradient or an asymmetry that the structure's symmetry forbids.", "The line was fitted to shifts from −1.47 to +2.45 mm/s, so one outside that range may be further off.", "The remaining notes are on the crystal's structure and ground state.", "r²SCAN puts the magnetic metals Cr, Fe and Co too low in energy beside many of their compounds, so one that has been made can seem unstable, most of all where that element is among its competing phases.", "r²SCAN can give a metal moments that are too large, or that the real one lacks, and can choose the wrong order."], "values": {"sites": {"Au": {"isomer_shift_mm_per_s": null, "quadrupole_splitting_mm_per_s": 1.76, "Vzz_1e21_V_per_m2": 16.6, "asymmetry": 0, "Vzz_axis": "along c", "contact_hyperfine_field_T": null}}}, "structure": {"cell": {"a": 6.496, "c": 3.105}, "sites": [["Fe", "8h", 0.1849, 0.3935, 0], ["Au", "2a", 0, 0, 0]], "relaxed_in": "r²SCAN", "starting_structure": "a calculated one from the Alexandria database"}, "ground_state": {"method": "r²SCAN", "program": "dft", "energy_above_hull_meV_per_atom": 40, "magnetic_order": "ferromagnetic"}, "notes_on_the_results": {"notes": ["The parameters are for atoms at rest. Velocities are for the γ ray of 77.3 keV. The splitting has the sign of eQVzz, for the ground level's tabulated quadrupole moment Q of +547 mb (Stone, IAEA, INDC(NDS)-0833, 2021).", "At Au the isomer shift comes out as +3.75 mm/s.", "At Au the calculation gives a contact hyperfine field of −161.1 T, counted as positive along the crystal's net spin moment.", "By Löwdin's projections in the DFT code, Au's d orbitals hold 9.61 electrons, and dxy + dx²−y² − (dxz + dyz)/2 − dz² is −0.04, with z along the axis of Vzz. These counts move charge from anions to cations, so they compare only between sites with like neighbours, and to about 0.03 electron. A positive imbalance makes Vzz more positive, but uneven p orbitals, which aren't counted, often outweigh it.", "The isomer shift is against a source in Pt, from the density at the nucleus by a straight line that is fitted to the measured shifts of 12 sites. It misses those by nearly a fifth of their range, so the shift isn't given as a value."]}, "run_times": {"this_property": ["r²SCAN single point with electric field gradients (5 atoms, 6,591 k-points, spin-polarised): 1.8 min on 16 vCPUs (Intel Xeon).", "r²SCAN single point with electric field gradients on a coarser k-mesh as a check (5 atoms, 2,880 k-points, spin-polarised): 3.0 min on 4 vCPUs (Intel Xeon).", "r²SCAN single point (5 atoms, 1,280 k-points, spin-polarised): 1.9 min on 4 vCPUs (Intel Xeon).", "Together these used 48 vCPU-minutes."]}}